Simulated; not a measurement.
{"formula": "K2AgAuO4", "space_group": "Amm2", "property": "effective masses", "method": {"name": "r²SCAN without spin–orbit coupling or phonons, as the bare bands' conductivity masses, averaged over each edge's carriers at 300 K", "program": "The DFT code and BoltzTraP2 26.3.1", "known_error": "We have no test on the edges of a gap that may lie between d levels, whose masses depend strongly on the functional."}, "notes": ["A carrier's mass is the harmonic mean over directions.", "The distance to the next band is the least at one k-point, among the states within 0.1 eV of the edge.", "Spin–orbit coupling on its heavy atoms can change the masses markedly.", "Coordinates of k are in the reciprocal axes of the conventional cell.", "The remaining notes are on the crystal's structure and ground state.", "r²SCAN puts Cu's and Ag's filled d levels too high, so such a compound's gap is typically 0.8 to 1.5 eV too narrow, and can close."], "caution": "Some of these results are doubtful; see the notes after them.", "structure": {"cell": {"a": 5.957, "b": 4.199, "c": 12.068}, "sites": [["K", "2a", 0, 0, 0], ["K", "2b", 0.5, 0, 0.4152], ["Ag", "2a", 0, 0, 0.7109], ["Au", "2b", 0.5, 0, 0.7051], ["O", "4c", 0.2428, 0, 0.597], ["O", "4c", 0.2544, 0, 0.8192]], "relaxed_in": "r²SCAN", "starting_structure": "a calculated one from the Open Quantum Materials Database"}, "values": {"electron_mass_mₑ": 1.3, "electron_masses_by_direction_mₑ": {"along a": 0.6, "along c": 2.1, "along b": 5.0}, "electron_density_of_states_mass_mₑ": 1.7, "effective_density_of_conduction_states_at_300_K_per_cm3": 5.5e+19, "conduction_bottom_at": "zone-boundary point k = (0.5, 0, 1)", "distance_to_the_next_conduction_band_eV": 1.15, "hole_mass_mₑ": 2.9, "hole_masses_by_direction_mₑ": {"along a": 1.2, "along c": 6.4, "along b": 20}, "hole_density_of_states_mass_mₑ": 4.7, "effective_density_of_valence_states_at_300_K_per_cm3": 2.6e+20, "valence_top_at": "Γ", "distance_to_the_next_valence_band_eV": 0.01}, "ground_state": {"method": "r²SCAN", "program": "dft", "energy_above_hull_meV_per_atom": 12, "magnetic_order": "none"}, "notes_on_the_results": {"notes": ["The gap of these bands, 1.03 eV, is well under HSE06's with spin–orbit coupling, 2.25, so their edges may be other states than the real ones, or have other shapes."]}, "run_times": {"this_property": ["r²SCAN single point with band energies (8 atoms, 72 k-points, bands at 72 k-points): 17 s on 4 vCPUs (AMD EPYC).", "r²SCAN single point with band energies, 4 runs (8 atoms, 72 k-points): from 14 s to 19 s (both of those: bands at 320 k-points) on 16 vCPUs, summing to 66 s.", "BoltzTraP2, band interpolation and Boltzmann transport (8 atoms, 3 bands, 574 irreducible k-points): 6 s on 4 vCPUs (AMD EPYC).", "Together these used 19 vCPU-minutes."]}}